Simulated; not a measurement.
{"material": "amorphous Al₅₂Si₃₇Zr₁₁ oxide", "family": "amorphous high-κ oxides", "design": {"base": "Al", "second": "Zr", "second_percent": 11, "third": "Si", "third_percent": 37, "fourth": null, "fourth_percent": 0, "nitrogen": 0}, "nominal_atomic_percent": {"Al": 18.98, "O": 63.5, "Si": 13.5, "Zr": 4.01}, "method": "One cell of this glass, which learned potentials quenched from the melt and DFT then relaxed. One cell's values scatter about the glass's. Springs kept the hot anions from pairing. So fast a quench leaves more disorder than a real glass has, and the composition may really crystallise or unmix. VASP then calculated the cells in r²SCAN+rVV10 at one k-point, without spin. A cell counts as relaxed if no force is over 0.15 eV/Å. A learned potential proposes how the ions follow a strain or a field, and directions in which it slides are pinned. That can leave one cell's modulus a fifth too high. The moduli are Voigt's averages, an upper bound. Neighbours are counted within 1.32 times the cation's usual distance to its three nearest anions, and their means are over the cations. The mean bond length averages each kind of bond's median. The formation energy is from the elements' crystals and molecules, whose runs had their own cutoff and k-meshes, with no correction. The electrons' responses are plain r²SCAN's. The spectrum is of independent electrons on a finer mesh, with the empty bands raised by HSE06's shift. Tauc's line is fitted where α is 30,000 to 200,000 per cm, and no gap is given where it ends well below the cells' lowest transitions. The index is at 633 nm, from ε∞ in a finite field, with that spectrum's dispersion.", "check_against_measurements": {"summary": "Against measurements on dense films and bulk glasses of oxides and oxynitrides, this method's mean error, and its root-mean-square error in a change, were: density 1% low and 5% (45 cases); Young's modulus 18% low and 21% (29 cases); index 1% high and 3% (34 cases); dielectric constant κ 3% low and 37% (76 cases); Tauc gap 13% low and 23% (31 cases, and 1 with no value). Over amorphous materials of all sorts, they were 1% high and 2% for 50 bond lengths, and 1% high and 13% for 53 coordination numbers. No formation energy or thermal conductivity was compared.", "properties": {"density": {"bar": "met", "least_change_taken_as_resolved": "12%"}, "Young's modulus": {"bar": "missed, with an error in a change of 21% (23% among films), against a bar of 11% and 64% for predicting no change", "least_change_taken_as_resolved": "26%"}, "refractive index": {"bar": "missed, with an error in a change of 4.1% among films, against a bar of 3.5% and 19% for predicting no change", "least_change_taken_as_resolved": "7%"}, "dielectric constant κ": {"bar": "missed, with an error in a change of 37% (45% among films), against a bar of 15% and 90% for predicting no change", "least_change_taken_as_resolved": "57%"}, "Tauc gap": {"bar": "missed, with an error in a change of 23%, against a bar of 9% and 39% for predicting no change", "least_change_taken_as_resolved": "26%"}, "mean bond length": {"bar": "missed, with an error in a change of 2.7% among films, against a bar of 2% and 22% for predicting no change", "least_change_taken_as_resolved": "4%"}, "mean coordination number": {"bar": "missed, with an error in a change of 13% (15% among films), against a bar of 10% and 69% for predicting no change", "least_change_taken_as_resolved": "17%"}}}, "atoms_in_the_cell": {"Al": 20, "O": 66, "Si": 14, "Zr": 4}, "density_g_per_cm3": 2.947, "youngs_modulus_gpa": 102.666, "mean_coordination": 4.289, "mean_bond_length_angstrom": 1.771, "formation_energy_ev_per_atom": -3.121, "bulk_modulus_gpa": 78.742, "shear_modulus_gpa": 40.02, "failures": [], "structure_from_the_learned_potential": {"cubic_cell_side_angstrom": 11.006, "positions_angstrom": {"Al": [[3.941, 3.87, 1.244], [9.382, 9.093, 9.903], [5.967, 7.323, 1.42], [8.252, 2.42, 5.847], [1.32, 10.918, 3.255], [4.946, 5.044, 9.764], [10.994, 2.637, 4.246], [7.849, 6.359, 9.674], [10.051, 6.659, 2.832], [4.064, 6.663, 5.689], [0.208, 9.094, 0.988], [7.659, 5.217, 1.51], [4.432, 3.468, 5.409], [0.482, 1.534, 1.273], [9.809, 3.602, 1.365], [10.465, 5.724, 8.188], [4.908, 0.392, 5.357], [1.571, 4.67, 10.213], [3.501, 9.44, 1.38], [3.605, 2.0, 2.961]], "O": [[7.998, 5.457, 4.635], [0.251, 7.523, 1.881], [0.991, 10.915, 7.078], [4.218, 1.875, 4.589], [3.404, 5.025, 5.205], [1.501, 10.861, 9.672], [9.617, 3.427, 5.103], [1.168, 9.694, 4.695], [7.79, 1.543, 4.462], [9.943, 10.474, 8.692], [8.353, 10.362, 3.025], [7.605, 10.063, 7.702], [3.047, 7.76, 4.822], [3.788, 3.037, 6.955], [9.798, 10.003, 6.065], [9.571, 5.383, 6.785], [4.507, 2.202, 1.446], [4.964, 9.039, 8.749], [5.81, 4.093, 4.569], [10.029, 1.955, 0.244], [9.296, 9.369, 0.697], [9.367, 5.265, 1.976], [3.556, 1.425, 9.19], [7.12, 6.397, 0.309], [1.873, 1.881, 0.199], [7.962, 3.545, 1.06], [1.331, 3.645, 4.582], [7.983, 2.944, 9.388], [1.999, 8.776, 0.829], [5.645, 6.72, 5.002], [3.604, 10.27, 5.613], [6.394, 5.887, 2.62], [0.199, 0.875, 4.63], [0.12, 1.849, 8.602], [7.246, 3.458, 6.849], [0.092, 4.138, 0.18], [6.393, 0.716, 10.146], [8.29, 7.966, 9.317], [9.256, 5.334, 9.448], [6.897, 1.171, 1.996], [0.251, 7.251, 8.111], [3.644, 10.803, 0.313], [2.933, 9.889, 3.073], [6.732, 8.868, 1.508], [8.969, 1.288, 6.972], [10.509, 5.942, 4.348], [4.453, 6.704, 9.932], [4.067, 6.855, 7.383], [0.376, 10.73, 1.782], [8.755, 7.798, 2.774], [2.004, 1.408, 2.768], [5.366, 4.296, 0.324], [5.515, 0.779, 6.932], [10.68, 2.612, 2.536], [3.289, 4.142, 9.355], [5.482, 3.153, 8.928], [6.6, 5.267, 8.867], [2.527, 8.334, 8.958], [1.962, 5.939, 3.118], [3.399, 3.809, 2.967], [2.668, 4.878, 0.676], [0.082, 8.686, 10.21], [1.417, 6.477, 10.386], [0.572, 4.445, 8.725], [4.229, 7.774, 1.553], [5.902, 10.799, 4.065]], "Si": [[6.435, 5.546, 4.292], [7.221, 0.466, 3.425], [8.249, 9.105, 2.009], [2.367, 4.672, 3.972], [0.444, 0.312, 8.559], [2.684, 0.731, 10.422], [9.464, 5.133, 5.236], [1.113, 7.715, 9.359], [2.858, 9.291, 4.641], [8.955, 10.737, 7.272], [4.032, 7.728, 8.724], [3.901, 2.863, 8.505], [6.973, 3.691, 8.389], [0.224, 10.637, 5.7]], "Zr": [[5.908, 10.732, 8.508], [10.056, 3.194, 9.616], [6.449, 2.185, 0.445], [2.2, 6.798, 1.355]]}}, "structure_relaxed_by_dft": {"cubic_cell_side_angstrom": 10.987, "positions_angstrom": {"Al": [[3.94, 3.869, 1.251], [9.359, 9.101, 9.883], [5.96, 7.315, 1.424], [8.235, 2.427, 5.845], [1.304, 10.882, 3.247], [4.932, 5.031, 9.752], [10.963, 2.626, 4.244], [7.835, 6.367, 9.656], [10.043, 6.656, 2.833], [4.05, 6.628, 5.696], [0.212, 9.078, 0.97], [7.658, 5.218, 1.502], [4.431, 3.445, 5.381], [0.488, 1.528, 1.276], [9.8, 3.603, 1.353], [10.432, 5.719, 8.174], [4.9, 0.378, 5.341], [1.571, 4.661, 10.189], [3.503, 9.414, 1.383], [3.593, 1.978, 2.943]], "O": [[7.987, 5.452, 4.612], [0.253, 7.509, 1.861], [0.988, 10.864, 7.064], [4.221, 1.855, 4.566], [3.405, 5.004, 5.196], [1.527, 10.815, 9.652], [9.596, 3.429, 5.103], [1.144, 9.664, 4.686], [7.771, 1.535, 4.476], [9.932, 10.478, 8.691], [8.366, 10.361, 3.024], [7.578, 10.088, 7.745], [3.012, 7.733, 4.871], [3.784, 3.025, 6.927], [9.747, 9.99, 6.069], [9.513, 5.379, 6.786], [4.493, 2.194, 1.434], [4.97, 8.997, 8.721], [5.802, 4.075, 4.53], [10.022, 1.948, 0.23], [9.281, 9.36, 0.691], [9.365, 5.267, 1.975], [3.577, 1.404, 9.168], [7.109, 6.403, 0.309], [1.878, 1.861, 0.195], [7.964, 3.55, 1.05], [1.321, 3.631, 4.584], [7.966, 2.954, 9.37], [2.001, 8.768, 0.807], [5.633, 6.699, 5.015], [3.58, 10.261, 5.606], [6.389, 5.894, 2.612], [0.186, 0.867, 4.624], [0.183, 1.851, 8.588], [7.215, 3.464, 6.828], [0.104, 4.13, 0.176], [6.404, 0.738, 10.128], [8.277, 7.968, 9.286], [9.24, 5.34, 9.446], [6.89, 1.178, 2.002], [0.252, 7.238, 8.065], [3.675, 10.76, 0.297], [2.913, 9.847, 3.072], [6.722, 8.866, 1.51], [8.971, 1.318, 6.982], [10.498, 5.946, 4.355], [4.421, 6.687, 9.943], [4.072, 6.778, 7.397], [0.365, 10.703, 1.769], [8.752, 7.8, 2.784], [1.99, 1.39, 2.757], [5.365, 4.289, 0.327], [5.512, 0.788, 6.907], [10.654, 2.607, 2.533], [3.264, 4.121, 9.342], [5.46, 3.185, 8.906], [6.588, 5.279, 8.855], [2.524, 8.325, 8.905], [1.966, 5.935, 3.114], [3.38, 3.787, 2.964], [2.665, 4.867, 0.672], [0.074, 8.674, 10.174], [1.419, 6.47, 10.345], [0.559, 4.444, 8.703], [4.223, 7.754, 1.559], [5.897, 10.752, 4.055]], "Si": [[6.422, 5.538, 4.277], [7.213, 0.463, 3.425], [8.242, 9.103, 2.009], [2.356, 4.66, 3.968], [0.468, 0.305, 8.547], [2.7, 0.713, 10.406], [9.444, 5.131, 5.232], [1.108, 7.708, 9.319], [2.834, 9.261, 4.647], [8.929, 10.744, 7.286], [4.024, 7.693, 8.715], [3.887, 2.855, 8.479], [6.959, 3.707, 8.373], [0.199, 10.607, 5.691]], "Zr": [[5.856, 10.736, 8.512], [10.047, 3.174, 9.583], [6.447, 2.198, 0.451], [2.193, 6.787, 1.341]]}}, "run_times": ["melt and quench on the learned potential PET-MAD-S 1.6 (with VASP's single points, to correct its pressure), 6 runs (96 to 104 atoms): 5,818 to 6,575 s each on 4 vCPUs (AMD EPYC).", "r²SCAN+rVV10 relaxation in VASP, 6 runs (96 to 104 atoms): 252 to 437 s each on 16 vCPUs (AMD EPYC, Intel Xeon).", "r²SCAN response to a field in VASP, 4 runs (96 to 104 atoms): 1,052 to 1,850 s each on 16 vCPUs (AMD EPYC).", "r²SCAN+rVV10 force constants in VASP, 4 runs (96 to 104 atoms): 416 to 2,084 s each on 16 vCPUs (AMD EPYC).", "r²SCAN+rVV10 elastic constants in VASP, 6 runs (96 to 104 atoms): 586 to 3,967 s each on 16 vCPUs (AMD EPYC).", "HSE06 levels in VASP, 4 runs (96 to 104 atoms): 127 to 161 s each on 16 vCPUs (AMD EPYC).", "r²SCAN optical spectrum in VASP, 4 runs (96 to 104 atoms): 405 to 668 s each on 16 vCPUs (AMD EPYC)."]}